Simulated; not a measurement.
{"formula": "ScAg3Zn4", "space_group": "P4/mmm", "property": "plasma frequency and Fermi velocity", "method": {"name": "r²SCAN", "program": "The DFT code and BoltzTraP2 26.3.1", "known_error": "In our tests on 28 metals, its plasma frequencies missed the measured ones by 13% in the median and were mostly too high, most of all in the magnets Fe and FeSn, at 1.7 and 2.6 times the measured."}, "notes": ["BoltzTraP2 interpolated the bands from 390 irreducible k-points. The sums over the Fermi surface are at 300 K, without spin–orbit coupling. The plasma frequency is Drude's, unscreened. All electrons are taken to have one mean free path λ, which isn't calculated. Correlations that make electrons heavier are left out."], "structure": {"cell": {"a": 4.471, "c": 6.48}, "sites": [["Sc", "1a", 0, 0, 0], ["Ag", "1b", 0, 0, 0.5], ["Ag", "1c", 0.5, 0.5, 0], ["Ag", "1d", 0.5, 0.5, 0.5], ["Zn", "4i", 0, 0.5, 0.2627]], "relaxed_in": "r²SCAN", "starting_structure": "a calculated one from the Alexandria database"}, "values": {"plasma_frequency_eV": 5.07, "rms_fermi_velocity_1e5_m_per_s": 6.78, "resistivity_times_mean_free_path_1e-16_ohm_m2": 13.8, "lowest_plasma_frequency_eV": 4.77, "highest_plasma_frequency_eV": 5.22, "resistivity_times_mean_free_path_along_best_axis_1e-16_ohm_m2": 13.5, "resistivity_times_mean_free_path_along_worst_axis_1e-16_ohm_m2": 14.4}, "ground_state": {"method": "r²SCAN", "program": "dft", "energy_above_hull_meV_per_atom": 80, "magnetic_order": "none"}, "notes_on_the_results": {"notes": ["The plasma frequency is 5.22 eV in the ab plane and 4.77 along c, with a root mean square of 5.07. On their own k-mesh, these sums have 0.35 states per eV and atom at the Fermi level.", "The resistivity times λ is 13.5 × 10⁻¹⁶ Ω m² in the ab plane and 14.4 along c, with a harmonic mean of 13.8.", "The remaining notes are on the crystal's structure and ground state.", "The crystal's relaxation began in space group Pmma with 16 atoms in the primitive cell, and ended within 0.03 Å of the higher symmetry of space group P4/mmm."]}, "run_times": {"this_property": ["r²SCAN single point with band energies, 2 runs (8 atoms, 384 k-points): 20 s (bands at 165 k-points) and 23 s (bands at 72 k-points) on 4 vCPUs (Intel Xeon).", "r²SCAN single point with band energies, 3 runs (8 atoms, 384 k-points): from 9 s (bands at 320 k-points) to 21 s (bands at 390 k-points) on 16 vCPUs (Intel Xeon), summing to 46 s.", "BoltzTraP2, band interpolation and Boltzmann transport, 3 runs (8 atoms, 6 bands): from 7 s (72 irreducible k-points) to 10 s (390 irreducible k-points) on 4 vCPUs (AMD EPYC), summing to 25 s.", "Together these used 17 vCPU-minutes."]}}